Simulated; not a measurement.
{"formula": "ZnTiSiO5", "space_group": "Cc", "property": "orbital make-up of the electronic states", "method": {"name": "r²SCAN, with Löwdin's projections of the states", "program": "our DFT code", "known_error": "In our tests on 61 crystals, our DFT code and VASP agreed within 0.05 eV on a centre and 1 point on a share nine times in ten, but another choice of orbitals often changes a share by 10 to 60% of itself, and typically moves a centre by 0.1 eV, or by 0.3 for an early metal's d and 0.7 for a metal's p."}, "notes": ["Our DFT code projects the states on free atoms' orbitals, made orthogonal by Löwdin's method, and our own script averages over energy, so counts and shares are approximate.", "A shell's centre is the mean energy of the middle 80% of its filled states, over all its element's atoms, and its marks are the means around their 10% and 90% points. Its count includes its share of the bonds, so a formally empty shell has one too.", "What a shell has below the lowest energy that is counted, as in the 2s bands of N, O and F, is left out, so its count can be short.", "In our tests against measurement (in arXiv:1505.05245 and arXiv:2007.11150), r²SCAN put the d states of Zn and Cd 1.6 to 3.2 eV too high.", "Energies are from the valence-band top, and states are counted down to −12 eV, or −17 for Zn 3d. A shell may have gaps between its marks, so its centre is a mean and needn't be a level. Weight in a distant band can pull a mark far out, and the centre too.", "The shares of the highest filled and the lowest empty state are means over any states that are degenerate with them. Those within 0.3 eV can differ, since a flatter band nearby can outweigh that state.", "The rest of the states lies in shells that aren't named, such as most elements' outer s, or in no orbital, as between the atoms. Most metals' empty p shells aren't projected on, so their neighbours' counts and shares take in part of that weight.", "The remaining notes are on the crystal's structure and ground state.", "In a wide-gap oxide of Ti, V, Nb, Ta, Mo or W, the gap in r²SCAN is typically 0 to 15% below the measured edge of absorption, by our tests."], "structure": {"cell": {"a": 7.099, "b": 8.088, "c": 7.268, "beta": 115.95}, "sites": [["Zn", "4a", 0, 0.2072, 0], ["Ti", "4a", 0.1207, 0.4926, 0.3513], ["Si", "4a", 0.1398, 0.154, 0.6275], ["O", "4a", 0.0749, 0.2723, 0.773], ["O", "4a", 0.1373, 0.4114, 0.1265], ["O", "4a", 0.2091, 0.2741, 0.4873], ["O", "4a", 0.3397, 0.0425, 0.7721], ["O", "4a", 0.4517, 0.4715, 0.9916]], "relaxed_in": "r²SCAN", "starting_structure": "a calculated one from the Alexandria database"}, "values": {"filled_shells": {"Zn 3d": {"electrons_per_atom": 9.9, "centre_eV": -4.29, "lower_mark_eV": -5.3, "upper_mark_eV": -2.1}, "Ti 3d": {"electrons_per_atom": 1.9, "centre_eV": -3.26, "lower_mark_eV": -5.5, "upper_mark_eV": -1.1}, "Si 3p": {"electrons_per_atom": 0.9, "centre_eV": -4.13, "lower_mark_eV": -5.5, "upper_mark_eV": -1.7}, "O 2p": {"electrons_per_atom": 5.1, "centre_eV": -2.56, "lower_mark_eV": -5.5, "upper_mark_eV": -0.5}}, "shares_within_0.3_eV_of_the_valence_band_top_percent": {"O 2p": 86, "Zn 3d": 9, "Ti 3d": 2, "the rest": 2}, "shares_within_0.3_eV_of_the_conduction_band_bottom_percent": {"Ti 3d": 83, "O 2p": 10, "Si 3p": 1, "the rest": 6}, "shares_of_the_highest_filled_state_percent": {"O 2p": 89, "Zn 3d": 9, "Ti 3d": 1, "the rest": 1}, "shares_of_the_lowest_empty_state_percent": {"Ti 3d": 79, "O 2p": 9, "Si 3p": 1, "Zn 3d": 1, "the rest": 11}}, "ground_state": {"method": "r²SCAN", "program": "our DFT code", "energy_above_hull_meV_per_atom": 52, "magnetic_order": "none"}, "run_times": {"this_property": ["Our DFT code, r²SCAN single point with density of states (16 atoms, 100 k-points, 1,089-point k-mesh for the density of states): 45 s on 16 vCPUs (AMD EPYC)."]}}